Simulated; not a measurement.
{"formula": "SrLaPd4", "space_group": "F-43m", "property": "optical response and colour of a metal", "method": {"name": "r²SCAN", "program": "dft", "known_error": "In our tests on 21 metals, its reflectance near 633 nm missed the measured one by 4 percentage points in the median, but by 19 to 28 in copper, TiN and AuAl₂, and in an earlier test by 38 in VN."}, "notes": ["The spectrum is that of independent particles, without local fields or spin–orbit coupling. The free electrons' damping isn't calculated, but taken as 0.1 eV. The transitions between bands are smeared by 0.1 eV, and their lifetimes, which would smooth peaks and dips, are left out.", "A reflectance is a flat surface's at normal incidence, and the colour is that of its mirror reflection in daylight. They and ε are means over polarisations. The film is free-standing and has that mean ε, and the sunlight is AM1.5G. The sphere is far smaller than the wavelength, and a value for a range is a mean over photon energy. The dip is the lowest clear local minimum from 390 to 750 nm, and its place is only rough.", "r²SCAN misplaces the f levels of La, so the transitions from or to them are unreliable.", "The lowest plasmon is taken as the first energy at which ε₁ rises through zero with an ε₂ under 2, or under 5 if that zero is sharp. The strongest peak of energy loss can lie far higher."], "structure": {"cell": {"a": 7.838}, "sites": [["Sr", "4a", 0, 0, 0], ["La", "4c", 0.25, 0.25, 0.25], ["Pd", "16e", 0.625, 0.625, 0.625]], "relaxed_in": "r²SCAN", "starting_structure": "a calculated one from the Alexandria database"}, "values": {"unscreened_plasma_energy_of_free_electrons_eV": 3.63, "lowest_plasmon_eV": 7.96, "interband_onset_eV": null, "reflectance_percent": {"450 nm": 43, "550 nm": 50, "633 nm": 58, "650 nm": 56}, "permittivity_at_633_nm": {"ε1": -2.6, "ε2": 22}, "dip_in_reflectance": {"wavelength_nm": 450, "reflectance_percent": 43}, "interband_ε2": {"0.5 eV": 12, "0.75 eV": 21, "1 eV": 32, "1.25 eV": 34, "1.5 eV": 29, "2 eV": 21, "3 eV": 18, "5 eV": 7.4}, "plasmonic_quality_−ε1/ε2_at_633_nm": 0.11, "colour_CIELAB": {"L*": 77, "a*": 6, "b*": 7, "C*": 9}, "sunlight_absorbed_by_an_opaque_piece_percent": 45, "daylight_through_a_10_nm_film_percent": 29, "absorption_of_a_small_sphere_in_water_um2_per_um3": {"400 to 700 nm": 16, "700 to 1350 nm": 4.5}, "mean_interband_ε2_from_800_to_2500_nm": 27}, "ground_state": {"method": "r²SCAN", "program": "dft", "energy_above_hull_meV_per_atom": 24, "magnetic_order": "none"}, "notes_on_the_results": {"notes": ["The mean ε₁ first rises through zero at 0.61 eV, but with an ε₂ of 21 that is too damped to count as a plasmon. The lowest zero that is sharp, or has little loss, is the plasmon at 7.96 eV.", "Up to 8 eV, the mean ε₂ of the transitions between bands has local peaks of 40 at 1.2 eV and 18 at 3.0 eV. It is already over 1 at 0.3 eV, the lowest energy that is looked at, so no onset is given. A clear window, in which it stays under 1 just above the plasmon, is looked for only where the plasmon lies under 5 eV.", "Between 0.5 and 5 eV, a small sphere of it in water absorbs with its most prominent peak at 2.68 eV, where its cross-section for each volume is 19 μm² per μm³ and ε is 1.7 + 13i. By 5 eV that cross-section has risen further, to 72. The sphere's plasmon needs ε₁ near −3.5 and a small ε₂."]}, "run_times": {"this_property": ["r²SCAN single point with independent-particle optics (6 atoms, 8×8×8 k-mesh, 120 bands, k·p interpolation between the k-points): 36 s on 4 vCPUs (AMD EPYC)."]}}